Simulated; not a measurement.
{"material": "PbSnO₃/SrZr₀.₇₅Hf₀.₂₅O₃ on KTaO₃(001)", "family": "junctions of perovskite oxides", "design": {"substrate": "KTaO3", "face": "001", "first": "PbSnO3", "second": "SrZr0.75Hf0.25O3"}, "junction": "PbSnO₃/SrZr₀.₇₅Hf₀.₂₅O₃ on KTaO₃(001)", "structure": "perovskite", "substrate": "KTaO₃", "face": "(001)", "method": {"program": "dft", "version": "0.2.0 for most permittivities and relaxations of superlattices", "settings": "PAW at 520 eV. Each layer is relaxed in r²SCAN as a strained bulk crystal. Its band edges are those of a dielectric-dependent hybrid, which is PBE0 with its share of exact exchange set once to the inverse of the layer's electronic permittivity in r²SCAN. r²SCAN adds the shifts from a finer k-mesh and from spin–orbit coupling. The potentials at the atoms of an r²SCAN superlattice line up the two layers, whose middles are held while the interfaces relax, and the barriers are the mean of its two interfaces'."}, "check_against_measurements": {"summary": "The barrier for holes was compared with five measured junctions (Schafranek et al., 2011; Treske et al., 2015; Baniecki et al., 2017; Kim et al., 2019; Hoffmann et al., 2026), which are too few for a verdict. Two of the five are photoemission values that their authors think 0.3 and 0.4 eV too small, and two more junctions were left out since laboratories disagree. Its mean error was 0.58 eV in a value, more than the measured values' mean size of 0.34 eV, and 0.43 eV in a change between two junctions, which beats predicting no change (0.73 eV) only through one of the five. Two barriers calculated as 1.1 eV were measured as 0.16 and 0.30 eV, and one calculated as −0.54 eV as 0.15 eV. HSE06, which hadn't been chosen beforehand, did better on the same five, with 0.37 eV in a value and 0.16 eV in a change. The barrier for electrons did worse than predicting no change, with a mean error of 1.2 eV on six junctions, whose values were derived from valence offsets and gaps, or from tunnelling fits that their authors call underestimates (Kim et al., 2017 and 2019; Cho et al., 2021). Alloys and the gaps are unchecked.", "properties": {"barrier for holes": {"bar": "missed, with too few cases, an error in a change of 0.43 eV, against a bar of 0.35 and 0.73 for predicting no change, and an error in a value of 0.58 eV, against a bar of 0.17", "least_change_taken_as_resolved": "0.75 eV"}}, "failed": {"barrier for electrons": "an error in a change of 0.83 eV, against a bar of 0.13 and 0.27 for predicting no change"}}, "warnings": "An alloy is one small ordered cell, the interfaces are undoped, and the atoms don't vibrate. Whether a layer could be grown, or would relax its strain, separate or take another structure, is untested. Each bulk layer keeps a centre of inversion, so a ferroelectric is calculated unpolarised. The superlattice's free planes can polarise. In five junctions with a titanate, barring their moves in the plane changed the r²SCAN line-up by up to 0.05 eV. Relaxed in the DFT code's r²SCAN, eleven alloys' lattice constants lay from 0.1% below to 0.8% above the interpolated ones, so an alloy's strains can be out by that much. Two B cations in equal amounts are in rock-salt order, whose gap may be far from a random alloy's. The layers share an AO plane at one interface and a BO₂ plane at the other, and the barriers are the mean of the two. Those planes leave no charge even where the cations' valences differ, so any electron gas is left out.", "definitions": "The barrier for electrons is the second layer's conduction edge less the first's, and that for holes is the first's valence edge less the second's. Of the four methods, the last is the result, and the only one that the check against measurements speaks of. The substrate only sets the lattice in the plane. Strain is positive under tension, against a lattice that in an alloy is interpolated linearly between calculated ones.", "barriers_from_the_first_layer_into_the_second_eV": {"r²SCAN": {"electrons": 1.53, "holes": 0.462}, "HSE06": {"electrons": 1.677, "holes": 0.702}, "dielectric-dependent hybrid": {"electrons": 1.87, "holes": 0.971}, "that hybrid with spin–orbit coupling": {"electrons": 1.863, "holes": 0.918}}, "calculated_alignment": "straddling (type I)", "layers": [{"material": "PbSnO₃", "is_an_ordered_model_of_an_alloy": false, "strains_along_the_cell_vectors_in_the_plane_percent": [-2.01, -2.01], "principal_strains_in_the_plane_percent": [-2.01, -2.01], "strain_along_the_growth_percent": 2.45, "mean_bonds_A": {"Sn–O": 2.056}, "mean_B_O_B_angles_degrees": {"in the plane": 157.0, "across the plane": 168.1}, "electronic_permittivity_r2scan": 5.57, "share_of_exact_exchange": 0.18, "orbitals_of_the_edges_r2scan": {"valence": {"O 2p": 0.755, "Pb 6s": 0.226, "Pb 6p": 0.008}, "conduction": {"O 2s": 0.135, "O 2p": 0.243, "Sn 5s": 0.579, "Pb 6s": 0.041}}, "gap_eV": {"r²SCAN": 2.37, "HSE06": 3.043, "dielectric-dependent hybrid": 3.196, "that hybrid with spin–orbit coupling": 3.183}, "structure_before_relaxing_A": {"symbols": ["O", "O", "O", "O", "O", "O", "O", "O", "O", "O", "O", "O", "Sn", "Sn", "Sn", "Sn", "Pb", "Pb", "Pb", "Pb"], "cell": [[5.643, 0.0, 0.0], [0.0, 5.643, 0.0], [0.0, 0.0, 8.244038]], "positions": [[1.269675, 1.551825, -0.206112], [4.091175, 1.269675, 0.206112], [1.551825, 4.373325, -0.206112], [4.373325, 4.091175, 0.206112], [0.282134, 0.0, 2.061009], [2.539366, 2.8215, 2.061009], [1.551825, 1.269675, 4.328131], [4.373325, 1.551825, 3.915906], [1.269675, 4.091175, 4.328131], [4.091175, 4.373325, 3.915906], [-0.282134, 0.0, 6.183028], [3.103634, 2.8215, 6.183028], [0.0, 0.0, 0.0], [2.8215, 2.8215, 0.0], [0.0, 0.0, 4.122019], [2.8215, 2.8215, 4.122019], [2.8215, 0.0, 2.061009], [0.0, 2.8215, 2.061009], [2.8215, 0.0, 6.183028], [0.0, 2.8215, 6.183028]]}, "structure_after_relaxing_A": {"symbols": ["O", "O", "O", "O", "O", "O", "O", "O", "O", "O", "O", "O", "Sn", "Sn", "Sn", "Sn", "Pb", "Pb", "Pb", "Pb"], "cell": [[5.643, 0.0, 0.0], [0.0, 5.643, 0.0], [0.0, -0.065002, 8.343797]], "positions": [[1.131389, 1.623586, 8.243473], [3.952889, 1.132911, 0.100324], [1.690111, 4.445086, 8.243473], [4.511611, 3.954411, 0.100324], [0.217048, -0.016251, 2.085949], [2.604452, 2.805249, 2.085949], [1.690111, 1.10041, 4.272222], [4.511611, 1.656087, 4.071575], [1.131389, 3.92191, 4.272222], [3.952889, 4.477587, 4.071575], [5.425952, -0.048752, 6.257847], [3.038548, 2.772748, 6.257847], [-0.0, -0.0, 0.0], [2.8215, 2.8215, 0.0], [0.0, -0.032501, 4.171898], [2.8215, 2.788999, 4.171898], [2.759022, -0.016251, 2.085949], [0.062478, 2.805249, 2.085949], [2.883978, -0.048752, 6.257847], [-0.062478, 2.772748, 6.257847]]}}, {"material": "SrZr₀.₇₅Hf₀.₂₅O₃", "is_an_ordered_model_of_an_alloy": true, "strains_along_the_cell_vectors_in_the_plane_percent": [-2.77, -2.77], "principal_strains_in_the_plane_percent": [-2.77, -2.77], "strain_along_the_growth_percent": 2.79, "mean_bonds_A": {"Zr–O": 2.08, "Hf–O": 2.067}, "mean_B_O_B_angles_degrees": {"in the plane": 151.3, "across the plane": 175.8}, "electronic_permittivity_r2scan": 4.23, "share_of_exact_exchange": 0.236, "orbitals_of_the_edges_r2scan": {"valence": {"O 2p": 0.984, "Zr 4p": 0.006}, "conduction": {"O 2p": 0.038, "Zr 4d": 0.789, "Hf 5d": 0.17}}, "gap_eV": {"r²SCAN": 4.361, "HSE06": 5.422, "dielectric-dependent hybrid": 6.037, "that hybrid with spin–orbit coupling": 5.964}, "structure_before_relaxing_A": {"symbols": ["O", "O", "O", "O", "O", "O", "O", "O", "O", "O", "O", "O", "Zr", "Zr", "Zr", "Hf", "Sr", "Sr", "Sr", "Sr"], "cell": [[5.643, 0.0, 0.0], [0.0, 5.643, 0.0], [0.0, 0.0, 8.347718]], "positions": [[1.269675, 1.551825, -0.208695], [4.091175, 1.269675, 0.208695], [1.551825, 4.373325, -0.208695], [4.373325, 4.091175, 0.208695], [0.282147, 0.0, 2.086929], [2.539353, 2.8215, 2.086929], [1.551825, 1.269675, 4.382554], [4.373325, 1.551825, 3.965164], [1.269675, 4.091175, 4.382554], [4.091175, 4.373325, 3.965164], [-0.282147, 0.0, 6.260788], [3.103647, 2.8215, 6.260788], [0.0, 0.0, 0.0], [2.8215, 2.8215, 0.0], [0.0, 0.0, 4.173859], [2.8215, 2.8215, 4.173859], [2.8215, 0.0, 2.086929], [0.0, 2.8215, 2.086929], [2.8215, 0.0, 6.260788], [0.0, 2.8215, 6.260788]]}, "structure_after_relaxing_A": {"symbols": ["O", "O", "O", "O", "O", "O", "O", "O", "O", "O", "O", "O", "Zr", "Zr", "Zr", "Hf", "Sr", "Sr", "Sr", "Sr"], "cell": [[5.643, 0.0, 0.0], [-0.0, 5.643, 0.0], [-0.000918, -0.01222, 8.437042]], "positions": [[1.043793, 1.765504, 8.38964], [3.865341, 1.044718, 0.04796], [1.776741, 4.586063, 8.389083], [4.598289, 3.865276, 0.047403], [0.077705, -0.003333, 2.109841], [2.745305, 2.818396, 2.119408], [1.76794, 1.057075, 4.265715], [4.579295, 1.762274, 4.17025], [1.062787, 3.868506, 4.266792], [3.874142, 4.573705, 4.171328], [5.564377, -0.008887, 6.327201], [2.896776, 2.812384, 6.317634], [0.0, 0.0, -0.0], [2.8215, 2.8215, -0.0], [-0.000459, -0.00611, 4.218521], [2.821041, 2.81539, 4.218521], [2.803247, -0.002868, 2.115154], [0.017698, 2.818395, 2.11507], [2.838834, -0.009352, 6.321889], [-0.018616, 2.812385, 6.321973]]}}], "superlattice": {"thicknesses_A": {"PbSnO₃": 22.9, "SrZr₀.₇₅Hf₀.₂₅O₃": 27.4}, "atoms_held": [1, 3, 6, 8, 11, 14, 17, 20, 23, 26, 29, 31, 34, 36, 39, 42, 45, 48, 51, 53, 56, 59, 63, 66, 70, 73, 76, 79, 82, 85, 89, 92, 95, 98, 102, 105, 108, 111, 115, 118], "structure_before_relaxing_A": {"symbols": ["O", "O", "O", "O", "O", "O", "O", "O", "O", "O", "O", "O", "O", "O", "O", "O", "O", "O", "O", "O", "O", "O", "O", "O", "O", "O", "O", "O", "O", "O", "O", "O", "O", "Sn", "Sn", "Sn", "Sn", "Sn", "Sn", "Sn", "Sn", "Sn", "Sn", "Sn", "Pb", "Pb", "Pb", "Pb", "Pb", "Pb", "Pb", "Pb", "Pb", "Pb", "Pb", "O", "O", "O", "O", "O", "O", "O", "O", "O", "O", "O", "O", "O", "O", "O", "O", "O", "O", "O", "O", "O", "O", "O", "O", "O", "O", "O", "O", "O", "O", "O", "O", "O", "O", "O", "O", "O", "O", "O", "Zr", "Zr", "Zr", "Zr", "Zr", "Zr", "Zr", "Zr", "Zr", "Zr", "Hf", "Hf", "Hf", "Sr", "Sr", "Sr", "Sr", "Sr", "Sr", "Sr", "Sr", "Sr", "Sr", "Sr", "Sr", "Sr"], "cell": [[5.643, 0.0, 0.0], [0.0, 5.643, 0.0], [-0.002984, -0.21847, 50.365828]], "positions": [[1.128406, 1.470118, 50.265504], [1.131389, 1.623586, 8.243473], [1.131389, 1.558584, 16.58727], [3.952889, 1.067909, 8.444121], [3.952889, 1.002907, 16.787918], [1.687128, 4.291618, 50.265504], [1.690111, 4.445086, 8.243473], [1.690111, 4.380084, 16.58727], [4.511611, 3.889409, 8.444121], [4.511611, 3.824407, 16.787918], [0.217048, 5.626749, 2.085949], [0.217048, 5.561747, 10.429746], [0.217048, 5.496745, 18.773543], [2.604452, 2.805249, 2.085949], [2.604452, 2.740247, 10.429746], [2.604452, 2.675245, 18.773543], [1.690111, 1.10041, 4.272222], [1.690111, 1.035408, 12.616019], [1.690111, 0.970406, 20.959816], [4.511611, 1.656087, 4.071575], [4.511611, 1.591085, 12.415372], [4.511611, 1.526083, 20.759169], [1.131389, 3.92191, 4.272222], [1.131389, 3.856908, 12.616019], [1.131389, 3.791906, 20.959816], [3.952889, 4.477587, 4.071575], [3.952889, 4.412585, 12.415372], [3.952889, 4.347583, 20.759169], [5.425952, 5.594248, 6.257847], [5.425952, 5.529246, 14.601644], [3.038548, 2.772748, 6.257847], [3.038548, 2.707746, 14.601644], [3.038548, 2.642744, 22.945441], [-0.0, 0.0, 0.0], [-0.0, 5.577998, 8.343797], [-0.0, 5.512996, 16.687594], [2.8215, 2.756498, 8.343797], [2.8215, 2.691496, 16.687594], [-0.0, 5.610499, 4.171898], [-0.0, 5.545497, 12.515695], [-0.0, 5.480495, 20.859492], [2.8215, 2.788999, 4.171898], [2.8215, 2.723997, 12.515695], [2.8215, 2.658995, 20.859492], [2.759022, 5.626749, 2.085949], [2.759022, 5.561747, 10.429746], [2.759022, 5.496745, 18.773543], [0.062478, 2.805249, 2.085949], [0.062478, 2.740247, 10.429746], [0.062478, 2.675245, 18.773543], [2.883978, 5.594248, 6.257847], [2.883978, 5.529246, 14.601644], [5.580522, 2.772748, 6.257847], [5.580522, 2.707746, 14.601644], [5.580522, 2.642744, 22.945441], [1.044482, 1.595913, 25.0073], [1.043564, 1.583693, 33.444342], [1.042646, 1.571473, 41.881384], [3.865112, 0.862907, 25.102662], [3.864194, 0.850687, 33.539704], [3.863276, 0.838467, 41.976746], [3.865341, 1.044718, 0.04796], [1.77743, 4.416472, 25.006743], [1.776512, 4.404252, 33.443785], [1.775594, 4.392032, 41.880827], [4.59806, 3.683465, 25.102105], [4.597142, 3.671245, 33.539147], [4.596224, 3.659025, 41.976189], [4.598289, 3.865276, 0.047403], [0.077476, 5.457856, 27.164543], [0.076558, 5.445636, 35.601585], [0.07564, 5.433416, 44.038627], [2.745076, 2.636585, 27.17411], [2.744158, 2.624365, 35.611152], [2.74324, 2.612145, 44.048194], [1.767711, 0.875264, 29.320417], [1.766793, 0.863044, 37.757459], [1.765875, 0.850824, 46.194501], [4.579066, 1.580463, 29.224952], [4.578148, 1.568243, 37.661994], [4.57723, 1.556023, 46.099036], [1.062558, 3.686695, 29.321494], [1.06164, 3.674475, 37.758536], [1.060722, 3.662255, 46.195578], [3.873913, 4.391894, 29.22603], [3.872995, 4.379674, 37.663072], [3.872077, 4.367454, 46.100114], [5.565066, 5.464522, 22.944861], [5.564148, 5.452302, 31.381903], [5.56323, 5.440082, 39.818945], [5.562312, 5.427862, 48.255987], [2.896547, 2.630573, 31.372336], [2.895629, 2.618353, 39.809378], [2.894711, 2.606133, 48.24642], [-0.000229, 5.461189, 25.054702], [-0.001147, 5.448969, 33.491744], [-0.002065, 5.436749, 41.928786], [2.821271, 2.639689, 25.054702], [2.820353, 2.627469, 33.491744], [2.819435, 2.615249, 41.928786], [2.8215, 2.8215, -0.0], [-0.000688, 5.455079, 29.273223], [-0.001606, 5.442859, 37.710265], [-0.002524, 5.430639, 46.147307], [2.820812, 2.633579, 29.273223], [2.819894, 2.621359, 37.710265], [2.818976, 2.609139, 46.147307], [2.803018, 5.458321, 27.169856], [2.8021, 5.446101, 35.606898], [2.801182, 5.433881, 44.04394], [0.017469, 2.636584, 27.169772], [0.016551, 2.624364, 35.606814], [0.015633, 2.612144, 44.043856], [2.839523, 5.464057, 22.939549], [2.838605, 5.451837, 31.376591], [2.837687, 5.439617, 39.813633], [2.836769, 5.427397, 48.250675], [5.624155, 2.630574, 31.376675], [5.623237, 2.618354, 39.813717], [5.622319, 2.606134, 48.250759]]}, "structure_after_relaxing_A": {"symbols": ["O", "O", "O", "O", "O", "O", "O", "O", "O", "O", "O", "O", "O", "O", "O", "O", "O", "O", "O", "O", "O", "O", "O", "O", "O", "O", "O", "O", "O", "O", "O", "O", "O", "Sn", "Sn", "Sn", "Sn", "Sn", "Sn", "Sn", "Sn", "Sn", "Sn", "Sn", "Pb", "Pb", "Pb", "Pb", "Pb", "Pb", "Pb", "Pb", "Pb", "Pb", "Pb", "O", "O", "O", "O", "O", "O", "O", "O", "O", "O", "O", "O", "O", "O", "O", "O", "O", "O", "O", "O", "O", "O", "O", "O", "O", "O", "O", "O", "O", "O", "O", "O", "O", "O", "O", "O", "O", "O", "O", "Zr", "Zr", "Zr", "Zr", "Zr", "Zr", "Zr", "Zr", "Zr", "Zr", "Hf", "Hf", "Hf", "Sr", "Sr", "Sr", "Sr", "Sr", "Sr", "Sr", "Sr", "Sr", "Sr", "Sr", "Sr", "Sr"], "cell": [[5.643, 0.0, 0.0], [0.0, 5.643, 0.0], [-0.002984, -0.21847, 50.365828]], "positions": [[1.114091, 1.46216, 50.272039], [1.131389, 1.623586, 8.243473], [1.134992, 1.558023, 16.636987], [3.952889, 1.067909, 8.444121], [3.96101, 1.004895, 16.803733], [1.698732, 4.303861, 50.191788], [1.690111, 4.445086, 8.243473], [1.690976, 4.376665, 16.550817], [4.511611, 3.889409, 8.444121], [4.527441, 3.811041, 16.761028], [0.207641, 5.48036, 2.082454], [0.217048, 5.561747, 10.429746], [0.201387, 5.358351, 18.775705], [2.659355, 2.887001, 2.106122], [2.604452, 2.740247, 10.429746], [2.624966, 2.813711, 18.774185], [1.70278, 1.084622, 4.211256], [1.690111, 1.035408, 12.616019], [1.708657, 0.955704, 20.901011], [4.52221, 1.661134, 4.039598], [4.511611, 1.591085, 12.415372], [4.511683, 1.531627, 20.727623], [1.121963, 3.911488, 4.298341], [1.131389, 3.856908, 12.616019], [1.15452, 3.81682, 21.037223], [3.939766, 4.494057, 4.109939], [3.952889, 4.412585, 12.415372], [3.939131, 4.366442, 20.848979], [5.436545, 5.676952, 6.25478], [5.425952, 5.529246, 14.601644], [3.025452, 2.686923, 6.255085], [3.038548, 2.707746, 14.601644], [2.974727, 2.56935, 22.932632], [0.012621, -0.009634, -0.032973], [0.0, 5.577998, 8.343797], [0.003988, 5.512406, 16.688583], [2.8215, 2.756498, 8.343797], [2.827301, 2.690016, 16.688267], [3e-06, 5.608037, 4.168356], [0.0, 5.545497, 12.515695], [-0.00336, 5.48622, 20.858307], [2.823002, 2.79081, 4.171773], [2.8215, 2.723997, 12.515695], [2.821939, 2.656982, 20.859122], [2.762034, 5.599752, 2.094928], [2.759022, 5.561747, 10.429746], [2.766285, 5.444964, 18.809115], [0.06864, 2.868333, 2.0716], [0.062478, 2.740247, 10.429746], [0.064256, 2.728771, 18.753258], [2.880399, 5.635702, 6.25117], [2.883978, 5.529246, 14.601644], [5.581575, 2.733342, 6.261392], [5.580522, 2.707746, 14.601644], [5.567912, 2.587933, 22.953267], [1.042927, 1.583843, 25.085306], [1.043564, 1.583693, 33.444342], [1.046897, 1.569781, 41.881662], [3.857204, 0.865101, 25.15235], [3.864194, 0.850687, 33.539704], [3.869643, 0.839144, 41.982679], [3.962876, 1.090716, 0.03263], [1.764285, 4.414404, 24.953522], [1.776512, 4.404252, 33.443785], [1.780174, 4.391379, 41.873848], [4.569253, 3.6995, 25.13902], [4.597142, 3.671245, 33.539147], [4.599888, 3.658279, 41.973673], [4.55947, 3.933396, -0.024292], [0.089397, 5.413343, 27.159795], [0.076558, 5.445636, 35.601585], [0.090225, 5.410388, 44.041378], [2.724329, 2.68055, 27.172817], [2.744158, 2.624365, 35.611152], [2.740842, 2.623707, 44.045143], [1.756345, 0.876078, 29.307744], [1.766793, 0.863044, 37.757459], [1.779565, 0.845951, 46.18204], [4.562791, 1.569473, 29.20521], [4.578148, 1.568243, 37.661994], [4.592654, 1.553798, 46.070588], [1.052557, 3.681892, 29.347912], [1.06164, 3.674475, 37.758536], [1.079833, 3.662172, 46.217156], [3.866942, 4.388615, 29.234531], [3.872995, 4.379674, 37.663072], [3.886033, 4.360809, 46.101099], [5.521013, 5.597889, 22.929264], [5.559835, 5.465752, 31.380601], [5.56323, 5.440082, 39.818945], [5.550234, 5.458486, 48.250567], [2.900591, 2.61793, 31.371651], [2.895629, 2.618353, 39.809378], [2.927902, 2.559268, 48.237986], [-0.01438, 5.45554, 25.05249], [-0.001147, 5.448969, 33.491744], [0.003925, 5.43549, 41.930741], [2.803957, 2.635434, 25.060472], [2.820353, 2.627469, 33.491744], [2.824189, 2.614592, 41.927863], [2.839648, 2.809173, -0.026951], [-0.00786, 5.449677, 29.271072], [-0.001606, 5.442859, 37.710265], [0.010558, 5.428757, 46.152432], [2.810308, 2.63376, 29.27388], [2.819894, 2.621359, 37.710265], [2.835004, 2.602948, 46.140638], [2.787732, 5.444098, 27.166746], [2.8021, 5.446101, 35.606898], [2.811913, 5.427113, 44.043755], [0.002043, 2.640744, 27.18367], [0.016551, 2.624364, 35.606814], [0.029359, 2.618816, 44.041918], [2.817852, 5.468353, 22.917195], [2.831675, 5.455364, 31.375024], [2.837687, 5.439617, 39.813633], [2.8549, 5.428917, 48.239878], [5.613733, 2.621255, 31.379734], [5.623237, 2.618354, 39.813717], [5.643486, 2.595826, 48.248798]]}}, "run_times": ["r²SCAN relaxation of a strained layer in the DFT code, 4 runs (20 atoms): 27 to 108 s each on 16 vCPUs (AMD EPYC, Intel Xeon).", "r²SCAN bands and permittivity of a strained layer in the DFT code, 2 runs (20 atoms): 78 to 105 s each on 16 vCPUs (AMD EPYC).", "r²SCAN, HSE06, dielectric-dependent hybrid and spin–orbit levels of a strained layer in the DFT code, 2 runs (20 atoms): 104 to 186 s each on 16 vCPUs (AMD EPYC).", "r²SCAN relaxation of the superlattice (120 atoms): 197 s on 16 vCPUs (AMD EPYC)."]}